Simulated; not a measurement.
{"formula": "SnSiP", "space_group": "Cmcm", "property": "optical response and colour of a metal", "method": {"name": "r²SCAN+rVV10", "program": "dft", "known_error": "In our tests on 21 metals, its reflectance near 633 nm missed the measured one by 4 percentage points in the median, but by 19 to 28 in copper, TiN and AuAl₂, and in an earlier test by 38 in VN."}, "notes": ["The spectrum is that of independent particles, without local fields or spin–orbit coupling. The free electrons' damping isn't calculated, but taken as 0.1 eV. The transitions between bands are smeared by 0.1 eV, and their lifetimes, which would smooth peaks and dips, are left out.", "A reflectance is a flat surface's at normal incidence, and the colour is that of its mirror reflection in daylight. They and ε are means over polarisations. The film is free-standing and has that mean ε, and the sunlight is AM1.5G. The sphere is far smaller than the wavelength, and a value for a range is a mean over photon energy. The dip is the lowest clear local minimum from 390 to 750 nm, and its place is only rough.", "Local fields would change ε most for light polarised perpendicular to its layers.", "The lowest plasmon is taken as the first energy at which ε₁ rises through zero with an ε₂ under 2, or under 5 if that zero is sharp. The strongest peak of energy loss can lie far higher. Over 8 eV ε₁ often grazes zero, so the plasmon can be many eV wide, and another zero could have counted. Its energy hasn't been tested against measurement."], "values": {"unscreened_plasma_energy_of_free_electrons_eV": 4.47, "least_unscreened_plasma_energy_over_polarisations_eV": 1.38, "polarisation_of_plasmon_and_onset": "along a", "lowest_plasmon_eV": 16.09, "interband_onset_eV": null, "reflectance_percent": {"450 nm": 49, "550 nm": 44, "633 nm": 52, "650 nm": 54}, "permittivity_at_633_nm": {"ε1": 8.4, "ε2": 17}, "dip_in_reflectance": {"wavelength_nm": 530, "reflectance_percent": 44}, "interband_ε2": {"0.5 eV": 5.6, "0.75 eV": 4.4, "1 eV": 7.4, "1.25 eV": 11, "1.5 eV": 16, "2 eV": 17, "3 eV": 19, "5 eV": 12}, "colour_CIELAB": {"L*": 73, "a*": 6, "b*": -3, "C*": 7}, "sunlight_absorbed_by_an_opaque_piece_percent": 45, "daylight_through_a_10_nm_film_percent": 24, "width_of_hyperbolic_range_eV": 1.53, "absorption_of_a_small_sphere_in_water_um2_per_um3": {"400 to 700 nm": 14, "700 to 1350 nm": 4.2}, "mean_interband_ε2_from_800_to_2500_nm": 8.8}, "structure": {"cell": {"a": 3.484, "b": 18.958, "c": 4.129}, "sites": [["Sn", "4c", 0, 0.1958, 0.25], ["Si", "4c", 0, 0.4683, 0.25], ["P", "4c", 0, 0.8939, 0.25]], "relaxed_in": "r²SCAN+rVV10", "starting_structure": "a calculated one from the Alexandria database"}, "ground_state": {"method": "r²SCAN+rVV10", "program": "dft", "energy_above_hull_meV_per_atom": 74, "magnetic_order": "none"}, "notes_on_the_results": {"notes": ["The free electrons' plasma energy is 4.47 eV (6.6 along a, 1.4 along b and 3.9 along c). The plasmon is given for light polarised along a, where the crystal conducts best. That polarisation's ε₁ first rises through zero at 2.15 eV, but with an ε₂ of 4.6 that is too damped to count as a plasmon. With such a loss a zero counts only if its width is under a fifth of its energy, and this one's width is 0.87 eV. The lowest zero that is sharp, or has little loss, is the plasmon at 16.09 eV.", "Up to 8 eV, the mean ε₂ of the transitions between bands has local peaks of 20 at 1.8 eV and 23 at 2.6 eV. For light polarised along a, the ε₂ of the transitions between bands is already over 1 at 0.3 eV, the lowest energy that is looked at, so no onset is given. A clear window, in which it stays under 1 just above the plasmon, is looked for only where the plasmon lies under 5 eV.", "At 633 nm, by axis, ε is −2.7 + 4.4i along a, 24 + 20i along b and 3.8 + 28i along c. Depending on the polarisation, it reflects 47% along a, 51% along b and 57% along c, a contrast of 10 points.", "Between 0.5 and 5 eV, a small sphere of it in water absorbs with its most prominent peak at 1.95 eV, where its cross-section for each volume is 19 μm² per μm³ and ε is −2.9 + 4.4i for the polarisation that absorbs most. By 5 eV that cross-section has risen further, to 50. The sphere's plasmon needs ε₁ near −3.5 and a small ε₂.", "From 0.31 eV to 1.84 eV the crystal is hyperbolic: ε₁ is negative for one polarisation and positive for another, and in both larger in size than ε₂. The loss matters least at 0.77 eV, where ε is −63 + 14i along a, 27 + 6.1i along b and 5.8 + 5.9i along c. Its lower end is set by the positive ε₁, and just beyond it ε is 7.3 + 7.4i along b. Its upper end is set by the negative ε₁, and just beyond it ε is −4.8 + 4.8i along a."]}, "run_times": {"this_property": ["r²SCAN+rVV10 single point with independent-particle optics (6 atoms, 480 k-points, 240-point k-mesh for the optics, 63 bands, k·p interpolation between the k-points): 61 s on 4 vCPUs (AMD EPYC)."]}}